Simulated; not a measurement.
{"formula": "TiMnAu4", "space_group": "P4/mmm", "property": "electric field gradients and quadrupole couplings", "method": {"name": "r²SCAN", "program": "dft", "known_error": "These runs use the DFT code's usual PAW data, as the ground state did."}, "notes": ["The gradients are for atoms at rest. Vzz is the tensor's principal value of largest size. A coupling is the size of eQVzz/h, for the isotope's tabulated quadrupole moment Q (Stone, IAEA, INDC(NDS)-0833, 2021). A site's number counts its element's sites in the structure's order.", "Spin–orbit coupling is left out, which can move the gradients at and beside Au. In our tests it moved some heavy elements' by next to nothing, and Bi's in Bi₂Se₃ by over half.", "The gradients are those of the magnetic state, whose order, uneven filling of the orbitals or slight distortion can give a site a gradient or an asymmetry that the structure's symmetry forbids. Where it makes a site's atoms differ, the largest is given. An NQR line leaves out the hyperfine field of that order, which would split it.", "The remaining notes are on the crystal's structure and ground state.", "r²SCAN can give a metal moments that are too large, or that the real one lacks, and can choose the wrong order."], "caution": "Some of these results are doubtful; see the notes after them.", "values": {"sites": {"Ti": {"Vzz_1e21_V_per_m2": 1.51, "asymmetry": 0.0, "isotope": "49Ti", "quadrupole_coupling_size_MHz": 8.99, "highest_NQR_line_MHz": 1.93}, "Mn": {"Vzz_1e21_V_per_m2": -0.17, "asymmetry": 0.0, "isotope": "55Mn", "quadrupole_coupling_size_MHz": 1.34, "highest_NQR_line_MHz": 0.401}, "Au1": {"Vzz_1e21_V_per_m2": -12.5, "asymmetry": 0.0, "Vzz_axis": "along c (along its bonds to Au and Ti)", "isotope": "197Au", "quadrupole_coupling_size_MHz": 165, "highest_NQR_line_MHz": 82.4}, "Au2": {"Vzz_1e21_V_per_m2": -8.8, "asymmetry": 0.0, "Vzz_axis": "along c (along its bonds to Au and Mn)", "isotope": "197Au", "quadrupole_coupling_size_MHz": 116, "highest_NQR_line_MHz": 58.2}}}, "structure": {"cell": {"a": 3.417, "c": 8.679}, "sites": [["Ti", "1a", 0, 0, 0], ["Mn", "1d", 0.5, 0.5, 0.5], ["Au", "2g", 0, 0, 0.3382], ["Au", "2h", 0.5, 0.5, 0.1641]], "relaxed_in": "r²SCAN", "starting_structure": "a calculated one from the Alexandria database"}, "ground_state": {"method": "r²SCAN", "program": "dft", "energy_above_hull_meV_per_atom": 16, "magnetic_order": "ferrimagnetic"}, "notes_on_the_results": {"notes": ["By Löwdin's projections in the DFT code, Au1's d orbitals hold 9.71 electrons, and dxy + dx²−y² − (dxz + dyz)/2 − dz² is +0.04, with z along the axis of Vzz; Au2's d orbitals hold 9.64 electrons, and dxy + dx²−y² − (dxz + dyz)/2 − dz² is +0.02, with z along the axis of Vzz. These counts move charge from anions to cations, so they compare only between sites with like neighbours, and to about 0.03 electron. A positive imbalance makes Vzz more positive, but uneven p orbitals, which aren't counted, often outweigh it.", "The gradient at Au1 and Au2 is less sure than the known error says. Those of linear gold(I) were 11 to 38% too small, and those of square-planar gold(III) up to 1.9 mm/s off, most of all where the measured one is near zero.", "At Ti and Mn, a coarser mesh of k-points may change the gradient by up to a quarter, or by 0.04 × 10²¹ V/m² where it is small."]}, "run_times": {"this_property": ["r²SCAN single point with electric field gradients (6 atoms, 3,888 k-points, spin-polarised): 85 s on 16 vCPUs (Intel Xeon).", "r²SCAN single point with electric field gradients on a coarser k-mesh as a check (6 atoms, 1,690 k-points, spin-polarised): 2.6 min on 4 vCPUs (Intel Xeon).", "r²SCAN single point (6 atoms, 800 k-points, spin-polarised): 60 s on 4 vCPUs (AMD EPYC).", "Together these used 37 vCPU-minutes."]}}